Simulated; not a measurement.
{"formula": "Sr2PtScO6", "space_group": "Fm-3m", "property": "orbital make-up of the electronic states", "method": {"name": "r²SCAN, with Löwdin's projections of the states", "program": "our DFT code", "known_error": "In our tests on 61 crystals, our DFT code and VASP agreed within 0.05 eV on a centre and 1 point on a share nine times in ten, but another choice of orbitals often changes a share by 10 to 60% of itself, and typically moves a centre by 0.1 eV, or by 0.3 for an early metal's d and 0.7 for a metal's p."}, "notes": ["Our DFT code projects the states on free atoms' orbitals, made orthogonal by Löwdin's method, and our own script averages over energy, so counts and shares are approximate.", "A shell's centre is the mean energy of the middle 80% of its filled states, over all its element's atoms, and its marks are the means around their 10% and 90% points. Its count includes its share of the bonds, so a formally empty shell has one too.", "What a shell has below the lowest energy that is counted, as in the 2s bands of N, O and F, is left out, so its count can be short.", "Energies are from the Fermi level, and states are counted down to −12 eV. A shell may have gaps between its marks, so its centre is a mean and needn't be a level. Weight in a distant band can pull a mark far out, and the centre too.", "Densities of states are of both spins, and are converged to about 5%, except beside narrow peaks and in dips. Those at the Fermi level are averaged over about 0.1 eV, so beside a steep edge they take in its tail.", "The rest of the states lies in shells that aren't named, such as most elements' outer s, or in no orbital, as between the atoms. Most metals' empty p shells aren't projected on, so their neighbours' counts and shares take in part of that weight.", "The empty d shell of Sr is projected on for the shares, and not for the counts.", "The d shells of Sr and Sc are wide enough to take in part of the neighbours' states, so their weight in the filled states and at the Fermi level can be too high.", "These states are calculated without spin–orbit coupling, which would split Pt 5d.", "The remaining notes are on the crystal's structure and ground state.", "Without a U, r²SCAN can turn an insulating oxide or halide with moments into a metal.", "The magnetic orders were compared without spin–orbit coupling, which is strong on Pt, and can change which is lowest.", "r²SCAN can give a metal moments that are too large, or that the real one lacks, and can choose the wrong order."], "caution": "The crystal's structure or ground state is in some doubt; see the notes after the results.", "values": {"filled_shells": {"Pt 5d": {"electrons_per_atom": 7.2, "centre_eV": -4.74, "lower_mark_eV": -6.5, "upper_mark_eV": -0.4}, "Sc 3d": {"electrons_per_atom": 1.3, "centre_eV": -3.4, "lower_mark_eV": -6.2, "upper_mark_eV": -1.5}, "O 2p": {"electrons_per_atom": 5.0, "centre_eV": -2.81, "lower_mark_eV": -5.9, "upper_mark_eV": -0.8}}, "states_at_the_fermi_level_per_eV_per_atom": 0.38, "mean_states_per_eV_per_atom_in_ranges_from_the_fermi_level": {"−1.5 to 0 eV": 0.58, "−0.3 to 0 eV": 0.57, "0 to 0.3 eV": 0.27, "0 to 1.5 eV": 0.068}, "shares_at_the_fermi_level_percent": {"O 2p": 59, "Pt 5d": 35, "Sr 4d": 3, "the rest": 2}, "states_at_the_fermi_level_per_eV_per_atom_of_its_element": {"Sr 4d": 0.062, "Pt 5d": 1.35, "Sc 3d": 0.015, "O 2p": 0.37}}, "structure": {"cell": {"a": 8.002}, "sites": [["Sr", "8c", 0.25, 0.25, 0.25], ["Pt", "4a", 0, 0, 0], ["Sc", "4b", 0.5, 0.5, 0.5], ["O", "24e", 0.2445, 0, 0]], "relaxed_in": "r²SCAN", "starting_structure": "a calculated one from the Alexandria database"}, "ground_state": {"method": "r²SCAN", "program": "our DFT code", "energy_above_hull_meV_per_atom": 9, "magnetic_order": "ferromagnetic", "kind_of_order_is_decided_in_this_method": false}, "notes_on_the_results": {"notes": ["Within 1.5 eV of the Fermi level the density of states, per eV and atom and averaged over about 0.1 eV, is highest (0.76) at the lower end of that range. Within 1.5 eV of the Fermi level it is lowest (0.000) at the upper end of that range.", "The remaining notes are on the crystal's structure and ground state.", "The crystal lies 9 meV per atom above another structure of this formula, one built by analogy with a form of Sr₂ScIrO₆, in space group C2/m.", "The magnetic order is undecided, since the lowest states are too close to rank with confidence.", "Spin–orbit coupling takes the ground state's largest spin moment from 0.33 to 0.06 μB."]}, "run_times": {"this_property": ["Our DFT code, r²SCAN single point with density of states, 2 runs (10 atoms, 8×8×8 k-mesh, 14×14×14 k-mesh for the density of states, spin-polarised): 16 to 18 s each on 16 vCPUs (AMD EPYC).", "Of these, the runs added for the analysis of the shells (methods run: r²SCAN) used 4.8 vCPU-minutes.", "Of these, the runs added for the analysis of the Fermi level (methods run: r²SCAN) used 4.3 vCPU-minutes.", "A calculation may also rest on runs that weren't added for it."]}}